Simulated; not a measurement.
{"formula": "C13H8Br2ClNO", "space_group": "P-1", "property": "relaxed structure and formation energy", "method": {"name": "r²SCAN+rVV10", "program": "dft", "known_error": "On molecular and organic crystals with hydrogen in our tests, none with a Hubbard U, it put 14 formation energies 0.1 eV per atom below their measured enthalpies, and made volumes 5% too small, on average. Its competing phases and elements may have used any of our builds. Put on one zero, their energies agreed within 0.13 meV per atom in nine of ten, but about one magnetic run in fifty ended in another state."}, "notes": ["The hull is built from a list of measured and predicted phases of these elements, in the same method. Most of those were relaxed by a learned potential and then loosely by DFT, which in a few left the potential's cell as it was.", "The formation energy leaves out zero-point energy, which matters with so much hydrogen.", "The cohesive energy is relative to free atoms, and not to free molecules.", "An organic compound can lie far above the hull and still keep, since its bonds change only over high barriers.", "The groups are judged by their atoms' distances, and leave out bonds to metals.", "A label such as C1 counts that element's sites, in the structure's order.", "The formation energy is relative to graphite, H₂ molecules, O₂ molecules, N₂ molecules, solid Br₂ and Cl₂ molecules.", "Our list of phases has no other structure of this formula, so none was compared.", "In a crystal of molecules, the gap in r²SCAN+rVV10 was typically 35 to 45% narrower than by G₀W₀ in our tests."], "structure": {"cell": {"a": 7.776, "b": 8.374, "c": 10.878, "alpha": 86.63, "beta": 74.21, "gamma": 65.13}, "sites": [["C", "2i", 0.0132, 0.1038, 0.159], ["C", "2i", 0.0363, 0.6615, 0.6509], ["C", "2i", 0.0728, 0.1577, 0.356], ["C", "2i", 0.0959, 0.0409, 0.2594], ["C", "2i", 0.0928, 0.7157, 0.8461], ["C", "2i", 0.1182, 0.5969, 0.7517], ["C", "2i", 0.2748, 0.9467, 0.4694], ["C", "2i", 0.318, 0.0329, 0.6691], ["C", "2i", 0.3581, 0.9007, 0.5764], ["C", "2i", 0.4103, 0.9826, 0.7681], ["C", "2i", 0.4374, 0.3196, 0.3104], ["C", "2i", 0.4708, 0.1917, 0.2195], ["C", "2i", 0.4824, 0.725, 0.5873], ["H", "2i", 0.0324, 0.0113, 0.0856], ["H", "2i", 0.0542, 0.5709, 0.5763], ["H", "2i", 0.1773, 0.8999, 0.2613], ["H", "2i", 0.1527, 0.2023, 0.5818], ["H", "2i", 0.198, 0.4564, 0.7568], ["H", "2i", 0.3218, 0.8401, 0.3974], ["H", "2i", 0.4025, 0.2279, 0.1416], ["H", "2i", 0.514, 0.6257, 0.5148], ["O", "2i", 0.1997, 0.2001, 0.6616], ["N", "2i", 0.1529, 0.1067, 0.46], ["Br", "2i", 0.203, 0.632, 0.9857], ["Br", "2i", 0.3731, 0.1628, 0.8825], ["Cl", "2i", 0.2897, 0.5387, 0.2941]], "relaxed_in": "r²SCAN+rVV10", "before_relaxation": {"source": "a measured one from the Crystallography Open Database", "space_group": "P-1", "cell": {"a": 7.941, "b": 8.486, "c": 11.024, "alpha": 86.83, "beta": 75.39, "gamma": 64.5}, "sites": [["C", "2i", 0.0049, 0.1069, 0.1602], ["C", "2i", 0.0286, 0.6633, 0.6577], ["C", "2i", 0.0738, 0.1589, 0.353], ["C", "2i", 0.09, 0.0434, 0.2583], ["C", "2i", 0.0909, 0.7172, 0.8476], ["C", "2i", 0.111, 0.5986, 0.757], ["C", "2i", 0.2729, 0.9504, 0.4687], ["C", "2i", 0.3181, 0.034, 0.6669], ["C", "2i", 0.3562, 0.9038, 0.5757], ["C", "2i", 0.4096, 0.9791, 0.7663], ["C", "2i", 0.4417, 0.3187, 0.3102], ["C", "2i", 0.4737, 0.1934, 0.2224], ["C", "2i", 0.474, 0.7291, 0.5875], ["H", "2i", 0.0131, 0.0283, 0.0985], ["H", "2i", 0.0427, 0.5834, 0.5947], ["H", "2i", 0.1601, 0.9208, 0.2623], ["H", "2i", 0.1752, 0.2163, 0.5817], ["H", "2i", 0.1795, 0.4763, 0.763], ["H", "2i", 0.308, 0.8627, 0.4052], ["H", "2i", 0.4153, 0.2259, 0.1541], ["H", "2i", 0.4975, 0.6422, 0.5266], ["O", "2i", 0.2031, 0.2013, 0.6601], ["N", "2i", 0.1515, 0.1092, 0.458], ["Br", "2i", 0.2038, 0.6331, 0.985], ["Br", "2i", 0.3725, 0.1563, 0.8808], ["Cl", "2i", 0.2968, 0.5357, 0.2957]]}}, "values": {"formation_energy_eV_per_atom": -0.051, "energy_above_hull_meV_per_atom": 295, "cohesive_energy_eV_per_atom": 5.08, "band_gap_eV": 2.24, "gap_is_direct": false, "least_direct_gap_eV": 2.32, "density_g_per_cm3": 2.1, "volume_Å3_per_atom": 11.87, "magnetic_order": "none", "covalent_groups_of_non_metals_per_formula_unit": {"C13H8Br2ClNO": 1}, "dimensions_of_bonding": 0, "is_polar": false, "nearest_neighbours_Å": {"H–O": 1.03, "C–H": 1.08, "C–N": 1.29, "C–O": 1.33, "C–C": 1.38, "C–Cl": 1.74, "C–Br": 1.89}, "neighbours": {"C1, C2, C4, C6, C12 and C13": "1 H at 1.08 Å and 2 C at 1.38 to 1.40 Å (C–C–C 119 to 121°)", "C3": "1 N at 1.40 Å and 2 C at 1.40 Å", "C5 and C10": "2 C at 1.38 to 1.40 Å (121 to 122° apart) and 1 Br at 1.89 to 1.90 Å", "C7": "1 H at 1.09 Å, 1 N at 1.29 Å and 1 C at 1.44 Å (N–C–C 121°)", "C8": "1 O at 1.33 Å and 2 C at 1.40 and 1.42 Å", "C9": "3 C (1 at 1.40, 1 at 1.42 and 1 at 1.44 Å)", "C11": "2 C at 1.38 and 1.39 Å (121° apart) and 1 Cl at 1.74 Å", "H1, H2, H3, H5, H6, H7 and H8": "1 C at 1.08 to 1.09 Å", "H4": "1 O at 1.03 Å, facing 1 N at 1.59 Å (O–H···N 151°)", "O": "1 H at 1.03 Å and 1 C at 1.33 Å", "N": "2 C at 1.29 and 1.40 Å (123° apart)", "Br1 and Br2": "1 C at 1.89 to 1.90 Å", "Cl": "1 C at 1.74 Å"}, "lowest_mixture_of_other_formulas": [{"formula": "C", "share_of_atoms": 0.5}, {"formula": "NH4Br", "space_group": "P-43m", "share_of_atoms": 0.231, "formation_energy_eV_per_atom": -0.6, "structure_is_from": "the Materials Project"}, {"formula": "(H3O)Br", "space_group": "R3m", "share_of_atoms": 0.192, "formation_energy_eV_per_atom": -0.827, "structure_is_from": "the Materials Project"}, {"formula": "HCl", "space_group": "Cmc2_1", "share_of_atoms": 0.077, "formation_energy_eV_per_atom": -0.632, "structure_is_from": "the Materials Project"}], "energy_above_that_mixture_meV_per_atom": 295}, "measured": ["Measured at 173 K: a = 7.941 Å, b = 8.486 Å, c = 11.024 Å, α = 86.83°, β = 75.39° and γ = 64.50° (Zeitschrift für Kristallographie - New Crystal Structures 226, 521, 2011; COD 8103204). The relaxed volume is 4.7% smaller. In the measured cell, the relaxed fractional coordinates put every atom but H within 0.09 Å of its measured place, and every H within 0.26 Å. A measured place of H is often rough, above all where it was found with X-rays, which hardly see H and put it too near the atom that it is bonded to."], "notes_on_the_results": {"notes": ["DFT reaches this structure both by itself and after a learned potential has taken the relaxation's first steps. No distortion of lower symmetry was looked for, except any that an order of spins or orbitals brings, so the crystal may be unstable against one.", "The strongest bonds, judged by their lengths, form separate C₁₃H₈ONBr₂Cl groups, and the shortest contact between those is H–H at 2.10 Å. Between atoms other than H it is C–C at 3.17 Å.", "No moments survive from a start with parallel spins.", "The band gap is indirect, from a point near k = (0.21, −0.35, 0.42) to Γ. The least direct gap lies at a point near k = (0.1, −0.42, 0.23). Here k is in the reciprocal axes of the conventional cell."]}, "run_times": {"relaxation_and_ground_state": ["The learned potential PET-MAD, first guess at the structure, which DFT may not use (52 atoms): 25 s on 4 vCPUs (Intel Xeon).", "r²SCAN+rVV10 single point, 2 runs (52 atoms, 18 k-points, spin-polarised): 9 s each on 16 vCPUs (AMD EPYC).", "r²SCAN+rVV10 relaxation, 4 runs (52 atoms): from 6 s (18 k-points, 2 steps) to 28 s (75 k-points, 2 steps) on 16 vCPUs, summing to 67 s.", "r²SCAN+rVV10 single point with band energies, 3 runs (52 atoms, 18 k-points): from 11 s (bands at 15 k-points) to 25 s (bands at 74 k-points) on 16 vCPUs, summing to 53 s.", "Together these used 38 vCPU-minutes."]}}